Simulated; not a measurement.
{"formula": "C12H14Cl2I4N2Pb", "space_group": "P2_1/c", "property": "relaxed structure and formation energy", "method": {"name": "r²SCAN+rVV10", "program": "dft", "known_error": "On molecular and organic crystals with hydrogen in our tests, none with a Hubbard U, it put 14 formation energies 0.1 eV per atom below their measured enthalpies, and made volumes 5% too small, on average. Its competing phases and elements may have used any of our builds. Put on one zero, their energies agreed within 0.13 meV per atom in nine of ten, but about one magnetic run in fifty ended in another state."}, "notes": ["The values with spin–orbit coupling rest on a further run, with no atom moved. All the others leave it out.", "The hull is built from a list of measured and predicted phases of these elements, in the same method. Most of those were relaxed by a learned potential and then loosely by DFT, which in a few left the potential's cell as it was.", "Without spin–orbit coupling, which lowers free atoms of Tl, Pb, Bi and Po, the cohesive energy is too high.", "The formation energy leaves out zero-point energy, which matters with so much hydrogen, and in our tests those of compounds rich in N–H bonds lay 0.06 to 0.19 eV per atom below their measured enthalpies.", "An organic compound can lie far above the hull and still keep, since its bonds change only over high barriers.", "The groups are judged by their atoms' distances, and leave out bonds to metals.", "A label such as H1 counts that element's sites, in the structure's order.", "Our list of phases has no other structure of this formula, so none was compared.", "Without spin–orbit coupling, the gap in r²SCAN+rVV10 of a halide of Tl or Pb is typically about 10% too narrow.", "With spin–orbit coupling a gap in r²SCAN+rVV10 is usually too narrow, so it needn't be nearer the real one than the gap without."], "caution": "Some of these results are doubtful; see the notes after them.", "structure": {"cell": {"a": 15.25, "b": 8.019, "c": 9.043, "beta": 99.7}, "sites": [["N", "4e", 0.1854, -0.0057, 0.4649], ["H", "4e", 0.1355, 0.0622, 0.5013], ["H", "4e", 0.1729, 0.6309, 0.9834], ["H", "4e", 0.1816, 0.0087, 0.3504], ["H", "4e", 0.2404, 0.5438, 0.2577], ["H", "4e", 0.3213, 0.1267, 0.3507], ["H", "4e", 0.3918, 0.0089, 0.8968], ["H", "4e", 0.4732, 0.1824, 0.4913], ["Pb", "2a", 0, 0, 0], ["C", "4e", 0.2735, 0.0378, 0.5469], ["C", "4e", 0.2913, 0.0059, 0.6996], ["C", "4e", 0.3369, 0.1027, 0.4702], ["C", "4e", 0.3761, 0.0358, 0.7779], ["C", "4e", 0.4218, 0.1335, 0.5484], ["C", "4e", 0.4406, 0.0973, 0.7006], ["I", "4e", 0.0401, 0.1692, 0.6961], ["I", "4e", 0.208, 0.5731, 0.5798], ["Cl", "4e", 0.4512, 0.6236, 0.7052]], "relaxed_in": "r²SCAN+rVV10", "before_relaxation": {"source": "a measured one from the Crystallography Open Database", "space_group": "P2_1/c", "cell": {"a": 15.444, "b": 8.179, "c": 9.048, "beta": 100}, "sites": [["N", "4e", 0.1832, 0.0004, 0.4679], ["H", "4e", 0.1446, 0.0708, 0.4941], ["H", "4e", 0.1686, 0.6008, 0.9902], ["H", "4e", 0.1829, 0.008, 0.3697], ["H", "4e", 0.2468, 0.5358, 0.2508], ["H", "4e", 0.3186, 0.1253, 0.3714], ["H", "4e", 0.3905, 0.0076, 0.8775], ["H", "4e", 0.4585, 0.1738, 0.5039], ["Pb", "2a", 0, 0, 0], ["C", "4e", 0.2713, 0.0387, 0.5499], ["C", "4e", 0.2899, 0.0044, 0.7004], ["C", "4e", 0.3326, 0.102, 0.4733], ["C", "4e", 0.3755, 0.0315, 0.7757], ["C", "4e", 0.4155, 0.129, 0.5523], ["C", "4e", 0.4355, 0.0915, 0.702], ["I", "4e", 0.039, 0.1772, 0.7007], ["I", "4e", 0.2041, 0.5759, 0.5819], ["Cl", "4e", 0.4562, 0.6191, 0.7037]]}}, "values": {"formation_energy_eV_per_atom": -0.196, "energy_above_hull_meV_per_atom": 164, "cohesive_energy_eV_per_atom": 4.38, "band_gap_eV": 2.54, "gap_is_direct": true, "least_direct_gap_eV": 2.54, "density_g_per_cm3": 2.96, "volume_Å3_per_atom": 15.57, "magnetic_order": "none", "formation_energy_with_spin_orbit_eV_per_atom": -0.187, "band_gap_with_spin_orbit_eV": 1.82, "least_direct_gap_with_spin_orbit_eV": 1.82, "covalent_groups_of_non_metals_per_formula_unit": {"C6H7ClN": 2}, "dimensions_of_bonding": 2, "is_polar": false, "nearest_neighbours_Å": {"N–H": 1.03, "H–C": 1.08, "C–C": 1.38, "C–Cl": 1.74, "H–I": 2.55, "Pb–I": 3.19}, "neighbours": {"N": "3 H (2 at 1.03 and 1 at 1.04 Å) and 1 C at 1.46 Å", "H1, H2 and H3": "1 N at 1.03 to 1.04 Å, facing 1 I at 2.55 to 2.63 Å (N–H···I 156 to 157°)", "H4, H5, H6 and H7": "1 C at 1.08 Å", "Pb": "6 I (4 at 3.19 and 2 at 3.22 Å) [PbI₆ octahedron, angles 86 to 94°]", "C1": "2 C at 1.38 and 1.39 Å and 1 N at 1.46 Å", "C2, C3, C4 and C5": "1 H at 1.08 Å and 2 C at 1.38 to 1.39 Å (C–C–C 119°)", "C6": "2 C at 1.39 Å (122° apart) and 1 Cl at 1.74 Å", "I1": "1 H at 2.61 Å (bonded to another atom) and 2 Pb at 3.19 and 3.22 Å (Pb–I–Pb 141°)", "I2": "2 H at 2.55 and 2.63 Å (bonded to other atoms) and 1 Pb at 3.19 Å", "Cl": "1 C at 1.74 Å"}, "lowest_mixture_of_other_formulas": [{"formula": "NH4Cl", "space_group": "P-43m", "share_of_atoms": 0.343, "formation_energy_eV_per_atom": -0.706, "structure_is_from": "the Materials Project"}, {"formula": "C", "share_of_atoms": 0.3}, {"formula": "CH4", "space_group": "I-43m", "share_of_atoms": 0.214, "formation_energy_eV_per_atom": -0.258, "structure_is_from": "the Materials Project"}, {"formula": "PbI2", "space_group": "P6_3mc", "share_of_atoms": 0.086, "formation_energy_eV_per_atom": -0.732, "structure_is_from": "the Materials Project"}, {"formula": "I2", "share_of_atoms": 0.057}], "energy_above_that_mixture_meV_per_atom": 164}, "measured": ["Measured at an unlisted temperature: a = 15.444 Å, b = 8.179 Å, c = 9.048 Å and β = 100.00° (Liu et al., Zeitschrift für Kristallographie - New Crystal Structures 219, 457, 2004; COD 8100210). The relaxed volume is 3.1% smaller. In the measured cell, the relaxed fractional coordinates put every atom but H within 0.12 Å of its measured place, and every H within 0.28 Å. A measured place of H is often rough, above all where it was found with X-rays, which hardly see H and put it too near the atom that it is bonded to. One C atom's 2 nearest C in the measured crystal lie at a mean of 1.35 Å, and in the relaxed one the same atoms lie at a mean of 1.39 Å. Either the calculation or the measurement may be at fault, since published coordinates are often much less sure than the cell."], "notes_on_the_results": {"notes": ["DFT reaches this structure both by itself and after a learned potential has taken the relaxation's first steps. No distortion of lower symmetry was looked for, except any that an order of spins or orbitals brings, so the crystal may be unstable against one.", "Through its 6 I, Pb shares corners with 4 Pb (Pb–I–Pb 141°). That count leaves out N, C and Cl.", "The strongest bonds, judged by their lengths, form layers and separate C₆H₇NCl groups, and the shortest contact between those is H–I at 2.55 Å. Between atoms other than H it is C–C at 3.43 Å.", "The formation energy is relative to N₂ molecules, H₂ molecules, fcc Pb, graphite, solid I₂ and Cl₂ molecules.", "No moments survive from a start with parallel spins.", "The band gap is direct, at Γ. The conduction bands are as low at the zone-boundary point k = (0.5, 0, 0), to within 0.01 eV. Here k is in the reciprocal axes of the conventional cell.", "Its band edges weren't searched for again with spin–orbit coupling, so its gap with that may be too wide."]}, "run_times": {"relaxation_and_ground_state": ["The learned potential PET-MAD, first guess at the structure, which DFT may not use (70 atoms): 27 s on 4 vCPUs (AMD EPYC).", "r²SCAN+rVV10 single point, 3 runs (70 atoms): from 11 s (8 k-points) to 22 s (12 k-points, spin-polarised) on 16 vCPUs (AMD EPYC), summing to 55 s.", "r²SCAN+rVV10 relaxation, 5 runs (70 atoms): from 18 s (12 k-points, 2 steps) to 54 s (12 k-points, 12 steps) on 16 vCPUs (AMD EPYC), summing to 2.5 min.", "r²SCAN+rVV10 single point with band energies, 2 runs (70 atoms, 12 k-points): 16 s (bands at 14 k-points) and 46 s (bands at 63 k-points) on 16 vCPUs (AMD EPYC).", "r²SCAN+rVV10+SOC single point with band energies (70 atoms, 8 k-points, bands at 10 k-points): 49 s on 16 vCPUs (AMD EPYC).", "Together these used 86 vCPU-minutes."]}}